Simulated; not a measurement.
{"formula": "Mn3Pd4Al", "space_group": "I4/mmm", "property": "magnetic ground state among collinear orders", "method": {"name": "r²SCAN", "program": "dft", "known_error": "On metals of V to Ni other than oxides and halides in our tests, it told rightly whether a magnet has a net moment or is an antiferromagnet in 82 of 96, made strong magnets' net moments 14% too large on average, and gave moments to 13 of 22 that have no magnetic order. Its competing phases and elements may have used any of our builds. Put on one zero, their energies agreed within 0.13 meV per atom in nine of ten, but about one magnetic run in fifty ended in another state."}, "notes": ["The moments are spins alone, and a site's is that within a sphere whose radius is about 0.4 of its atom's shortest bond.", "A label such as Mn1 counts that element's sites, in the structure's order.", "The polarisation is averaged over about 0.1 eV.", "Moments that are too large can reverse the polarisation's sign, as they do in iron.", "In our tests r²SCAN made most magnetic metals' net moments too large, a few by over half. A weak moment can be several times too large, and even a large one may not be real.", "r²SCAN's large moments on Mn made several metals' volumes over 5% too large in our tests."], "caution": "Some of these results are doubtful; see the notes after them.", "structure": {"cell": {"a": 4.059, "c": 14.254}, "sites": [["Mn", "2a", 0, 0, 0], ["Mn", "4e", 0, 0, 0.2503], ["Pd", "8g", 0, 0.5, 0.1207], ["Al", "2b", 0, 0, 0.5]], "relaxed_in": "r²SCAN", "starting_structure": "a calculated one from the Alexandria database"}, "values": {"magnetic_order": "ferrimagnetic", "kind_of_order_is_decided_in_this_method": false, "net_moment_μB_per_formula_unit": 4.54, "magnetisation_T": 0.45, "site_moments_μB": {"Mn1": 4.08, "Mn2": [4.16, -4.16], "Pd": 0.1, "Al": -0.04}, "spin_polarisation_at_fermi_level_percent": 29, "list_of_orders": [{"order": "the ground state's order (spins opposed in all of the Mn2–Mn2 pairs at 2.87 Å and half of the Mn1–Mn2 pairs at 3.57 Å)", "energy_meV_per_magnetic_atom": -79}, {"order": "spins opposed in all of the Mn2–Mn2 pairs at 2.87 Å and all of the Mn1–Mn2 pairs at 3.57 Å", "energy_meV_per_magnetic_atom": -71}, {"order": "spins opposed in all of the Mn2–Mn2 pairs at 2.87 Å and none of the Mn1–Mn2 pairs at 3.57 Å", "energy_meV_per_magnetic_atom": -49}, {"order": "parallel spins", "energy_meV_per_magnetic_atom": 0}]}, "ground_state": {"method": "r²SCAN", "program": "dft", "energy_above_hull_meV_per_atom": 28}, "notes_on_the_results": {"notes": ["By their coarse meshes of k-points, the list's energies can be several meV off.", "The magnetic order is undecided, since most of the net moment is that of Mn spins, alone or in chains or layers, on which the other spins' couplings largely cancel, and no order was obtained that differs only in that these alternate. The values are for the one that ends lowest. Spins are opposed in all of the Mn2–Mn2 pairs at 2.87 Å and in half of the Mn1–Mn2 pairs at 3.57 Å.", "This is the lowest state found from 15 collinear starts. The list's distances and energies, per Mn, are from rougher runs with fewer k-points, on one structure close to the final one. With the two compared states relaxed and with the full k-points, this state lies 65 meV per Mn below parallel spins. The list leaves out further states, from −45 up.", "In its magnetic order, a distortion shifts atoms by up to 0.02 Å, which is averaged out in the structure that is given."]}}